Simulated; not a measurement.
{"formula": "LaPdF7", "space_group": "P2_1/c", "property": "electric field gradients and quadrupole couplings", "method": {"name": "r²SCAN", "program": "dft", "known_error": "In our tests on 74 crystals, 83 quadrupole couplings of various elements lay typically 10% from the measured ones, and within 25% four times in five, though small ones can be far off."}, "notes": ["The gradients are for atoms at rest. Vzz is the tensor's principal value of largest size. A coupling is the size of eQVzz/h, for the isotope's tabulated quadrupole moment Q (Stone, IAEA, INDC(NDS)-0833, 2021). A site's number counts its element's sites in the structure's order.", "The remaining notes are on the crystal's structure and ground state.", "In our tests on compounds of Rh, Ir, Pd, Pt or Au with oxygen or a halogen, the gap in r²SCAN was typically 30 to 50% narrower than HSE06's, which may itself be too wide."], "values": {"sites": {"La": {"Vzz_1e21_V_per_m2": -9.88, "asymmetry": 0.5, "Vzz_axis": "at 45° to its shortest bond (to F)", "isotope": "139La", "quadrupole_coupling_size_MHz": 49.2, "highest_NQR_line_MHz": 10.3}, "Pd": {"Vzz_1e21_V_per_m2": null}, "F1": {"Vzz_1e21_V_per_m2": 22.9, "asymmetry": 0.08}, "F2": {"Vzz_1e21_V_per_m2": 3.9, "asymmetry": 0.6}, "F3": {"Vzz_1e21_V_per_m2": 21.7, "asymmetry": 0.04}, "F4": {"Vzz_1e21_V_per_m2": 21.8, "asymmetry": 0.04}, "F5": {"Vzz_1e21_V_per_m2": 22.5, "asymmetry": 0.06}, "F6": {"Vzz_1e21_V_per_m2": 23.1, "asymmetry": 0.06}, "F7": {"Vzz_1e21_V_per_m2": 22.5, "asymmetry": 0.02}}}, "structure": {"cell": {"a": 9.208, "b": 5.572, "c": 12.336, "beta": 118.45}, "sites": [["La", "4e", 0.1903, 0.2375, 0.2635], ["Pd", "4e", 0.2736, 0.7439, 0.0421], ["F", "4e", 0.0379, 0.7432, 0.9531], ["F", "4e", 0.0379, 0.6121, 0.7291], ["F", "4e", 0.2619, 0.5674, 0.1707], ["F", "4e", 0.2796, 0.05, 0.4641], ["F", "4e", 0.2725, 0.0341, 0.1241], ["F", "4e", 0.2894, 0.5764, 0.4162], ["F", "4e", 0.4906, 0.2353, 0.3652]], "relaxed_in": "r²SCAN", "starting_structure": "a guess, made by putting other elements into another crystal's structure, and relaxing or resizing it with learned potentials"}, "ground_state": {"method": "r²SCAN", "program": "dft", "energy_above_hull_meV_per_atom": 0, "magnetic_order": "none"}, "notes_on_the_results": {"notes": ["In 10²¹ V/m², Vzz comes out as −0.51 (asymmetry 0.77) at Pd. That isn't given as a value, since it's what is left of large parts that cancel, on which our codes have disagreed."]}, "run_times": {"this_property": ["r²SCAN single point with electric field gradients (36 atoms, 72 k-points): 19 s on 16 vCPUs (AMD EPYC)."]}}